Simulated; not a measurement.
{"formula": "SrZnIn", "space_group": "P-6m2", "property": "orbital make-up of the electronic states", "method": {"name": "r²SCAN, with Löwdin's projections of the states", "program": "our DFT code", "known_error": "In our tests on 61 crystals, our DFT code and VASP agreed within 0.05 eV on a centre and 1 point on a share nine times in ten, but another choice of orbitals often changes a share by 10 to 60% of itself, and typically moves a centre by 0.1 eV, or by 0.3 for an early metal's d and 0.7 for a metal's p."}, "notes": ["Our DFT code projects the states on free atoms' orbitals, made orthogonal by Löwdin's method, and our own script averages over energy, so counts and shares are approximate.", "A shell's centre is the mean energy of the middle 80% of its filled states, over all its element's atoms, and its marks are the means around their 10% and 90% points. Its count includes its share of the bonds, so a formally empty shell has one too.", "In our tests against measurement (in arXiv:1505.05245 and arXiv:2007.11150), r²SCAN put the d states of Zn and Cd 1.6 to 3.2 eV too high.", "Energies are from the Fermi level, and states are counted down to −17 eV. A shell may have gaps between its marks, so its centre is a mean and needn't be a level. Weight in a distant band can pull a mark far out, and the centre too.", "Densities of states are of both spins, and are converged to about 5%, except beside narrow peaks and in dips. Those at the Fermi level are averaged over about 0.1 eV, so beside a steep edge they take in its tail.", "The rest of the states lies in shells that aren't named, such as most elements' outer s, or in no orbital, as between the atoms. Most metals' empty p shells aren't projected on, so their neighbours' counts and shares take in part of that weight.", "The empty d shell of Sr is projected on for the shares, and not for the counts.", "The d shell of Sr is wide enough to take in part of the neighbours' states, so its weight at the Fermi level can be too high.", "These states are calculated without spin–orbit coupling, which would split In 5p."], "values": {"filled_shells": {"Zn 3d": {"electrons_per_atom": 10.0, "centre_eV": -7.33, "lower_mark_eV": -7.5, "upper_mark_eV": -7.2}, "In 5s": {"electrons_per_atom": 1.6, "centre_eV": -5.43, "lower_mark_eV": -7.4, "upper_mark_eV": -2.3}, "In 5p": {"electrons_per_atom": 3.3, "centre_eV": -1.64, "lower_mark_eV": -4.5, "upper_mark_eV": -0.4}}, "states_at_the_fermi_level_per_eV_per_atom": 0.44, "mean_states_per_eV_per_atom_in_ranges_from_the_fermi_level": {"−1.5 to 0 eV": 0.57, "−0.3 to 0 eV": 0.47, "0 to 0.3 eV": 0.42, "0 to 1.5 eV": 0.45}, "shares_at_the_fermi_level_percent": {"Sr 4d": 43, "In 5p": 38, "In 5s": 1, "the rest": 18}, "states_at_the_fermi_level_per_eV_per_atom_of_its_element": {"Sr 4d": 0.56, "Zn 3d": 0.006, "In 5s": 0.016, "In 5p": 0.5}}, "structure": {"cell": {"a": 4.823, "c": 4.081}, "sites": [["Sr", "1a", 0, 0, 0], ["Zn", "1d", "1/3", "2/3", 0.5], ["In", "1f", "2/3", "1/3", 0.5]], "relaxed_in": "r²SCAN", "starting_structure": "a calculated one from the Alexandria database"}, "ground_state": {"method": "r²SCAN", "program": "our DFT code", "energy_above_hull_meV_per_atom": 20, "magnetic_order": "none"}, "notes_on_the_results": {"notes": ["Within 1.5 eV of the Fermi level the density of states, per eV and atom and averaged over about 0.1 eV, is highest (0.73) at −0.90 eV. Within 1.5 eV of the Fermi level it is lowest (0.39) at +0.35 eV.", "The remaining notes are on the crystal's structure and ground state.", "Another structure of this formula, one from OQMD in space group Pnma, lies 16 meV per atom below the crystal."]}, "run_times": {"this_property": ["Our DFT code, r²SCAN single point with density of states, 2 runs (3 atoms, 9×9×9 k-mesh, 16×16×16 k-mesh for the density of states): 17 s each on 4 vCPUs (AMD EPYC).", "Of these, the runs added for the analysis of the shells (methods run: r²SCAN) used 68 vCPU-seconds.", "Of these, the runs added for the analysis of the Fermi level (methods run: r²SCAN) used 68 vCPU-seconds.", "A calculation may also rest on runs that weren't added for it."]}}